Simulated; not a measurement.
{"material": "amorphous SiO₂/largely crystalline HfO₂ with an oxide layer of 75% Ta and 25% Zr", "family": "dipole layers between amorphous silica and largely crystalline hafnia", "design": {"dopant": "Zr", "codopant": "Ta", "share": 75}, "added_cations_1e14_per_cm2": {"Ta": 5.44, "Zr": 1.81}, "method": "Learned potentials made this structure. NEP89 quenched the two films, and PET-MAD relaxed them, and then, with every mass set to 25 u, melted the middle of the stack at 5000 K, held it at 3200 K for 4.5 ps, cooled it to 1400 K in 9 ps and then to 100 K, and relaxed it. r²SCAN at 500 eV (PAW, Γ point, dipole correction) then relaxed it for up to 12 steps, towards 0.12 eV/Å. Atoms tagged 0 stayed where the potentials put them, and those tagged 2 moved as one body. The undoped stacks' and crystalline oxides' values were calculated beforehand in the DFT code, with the same PAW files. A threshold shift is the vacuum step of a blank, which is the same stack with a layer of HfO₂, less this stack's.", "check_against_measurements": "This method missed its check: for six elements, differences between mean shifts were 0.32 V off, where 0.25 was allowed and predicting no change gives 0.44. That supports a large change's direction, and not its size. The other quantities are unchecked. No measured shift was compared for Zr.", "limits": "There is no silicon channel, gate metal or fixed charge, and the layer was put at the interface by hand. The potentials have no explicit long-range electrostatics. PET-MAD's energies favour large dipoles more than r²SCAN's do, so it probably exaggerates differences between layers. The slab's free faces can set its gap. The melt's height is fixed by an assumed volume for each oxide, which the added thickness mostly repeats.", "note": "This is one small glass. Its step scatters from glass to glass by 0.6 to 1.2 V, depending on the layer, so only the mean of many is a prediction. A state's shares are as the DFT code divides it among the atoms, and another division would give other shares.", "zero_of_the_shifts": "The blank only adds HfO₂ to HfO₂, which should shift nothing, yet its vacuum step lies 0.26 ± 0.05 V from that of the stack with no layer, for an unknown cause. So the zero of these shifts is unsure by about that much, and those from the blank were mostly more negative than the measured ones. This layer's mean shift is negative from the blank and positive from the stack with no layer, so the calculation doesn't show which way it moves a threshold.", "threshold_shift_of_all_cells_V": {"mean": -0.092, "standard_error": 0.071, "cells": 126, "mean_from_the_stack_with_no_layer": 0.18}, "r2SCAN": {"vacuum_step_hafnia_less_silica_eV": -1.702, "slab_gap_eV": 3.596, "highest_filled_state_shares": {"O": 0.95, "Si": 0.04, "Hf": 0.0, "Ta": 0.0, "Zr": 0.01}, "lowest_empty_state_shares": {"O": 0.36, "Si": 0.01, "Hf": 0.15, "Ta": 0.47, "Zr": 0.02}, "threshold_shift_V": 0.11, "largest_force_left_eV_per_angstrom": 0.192, "dopants": {"Ta": {"effective_coordination_number": 4.26, "oxygen_bond_angstrom": 1.874, "share_of_its_oxygens_on_Si": 0.29, "share_of_its_oxygens_on_Hf": 0.46}, "Zr": {"effective_coordination_number": 4.85, "oxygen_bond_angstrom": 2.03, "share_of_its_oxygens_on_Si": 0.5, "share_of_its_oxygens_on_Hf": 0.1}}, "Si_O_Si_bridges": 42, "oxygens_on_one_Si": 12, "O_O_bonds": 0}, "structure_from_the_learned_potentials": {"cell_angstrom": [10.5, 10.5, 30.0], "elements": "O O O Si O O Si O O Si Si Si O O Si Si O Si O Si O Si Si Si O O Si O Si O O O Si Si O O Si O O Si O O Si O O O O O O O O O O Si O Si Si O O Si O O O O O O O O Si O O O O O O O Hf Hf Hf Hf Hf Hf O Hf O Hf O O O O Hf O Hf O O O Hf O O Hf O O O O O O Hf Hf O O O O Hf Hf O O O O O O O O O O Hf O O O O O Hf Hf Hf Hf O Hf O Hf O O O O O Hf O O O Ta O O O Ta O O Ta Zr Ta O O O O Zr O Ta O O O O Ta O O", "tags": "100100001000001110111101111100100010100001000010111100110001100001110101211222212111111212221122221122111111212121212111212221212211222212121221111111111111111111111111111", "positions_angstrom": [[8.38, 5.518, 12.697], [1.394, 6.51, 7.611], [8.62, 4.161, 5.354], [0.514, 6.376, 11.029], [8.257, 10.079, 8.893], [5.277, 7.773, 5.825], [3.845, 8.242, 6.393], [9.301, 0.424, 6.792], [5.087, 8.344, 10.33], [4.896, 7.31, 9.104], [1.675, 0.043, 8.979], [8.517, 4.153, 8.482], [9.757, 8.275, 7.525], [2.667, 0.768, 7.942], [8.184, 10.079, 10.516], [3.204, 5.783, 13.739], [2.815, 4.185, 10.894], [6.628, 7.547, 6.679], [4.357, 5.921, 9.689], [4.861, 10.122, 13.24], [4.117, 2.065, 10.081], [7.445, 5.166, 11.414], [4.367, 3.67, 6.396], [6.168, 8.049, 11.507], [8.957, 7.667, 14.505], [7.261, 0.812, 11.192], [7.25, 2.462, 10.967], [10.489, 6.998, 12.475], [2.022, 5.938, 6.228], [6.277, 7.185, 8.246], [7.584, 8.721, 11.098], [3.202, 4.806, 6.262], [3.911, 0.792, 6.932], [8.727, 9.536, 7.443], [6.616, 2.574, 9.51], [3.847, 7.892, 7.997], [9.445, 6.397, 13.558], [3.892, 2.138, 5.974], [4.679, 3.568, 7.986], [0.535, 7.675, 8.331], [0.061, 2.708, 6.522], [8.808, 2.667, 11.458], [7.195, 4.681, 6.024], [7.486, 8.92, 6.611], [1.434, 8.998, 8.575], [0.747, 5.16, 5.512], [6.48, 6.46, 11.402], [3.81, 9.864, 6.151], [10.382, 7.134, 9.731], [9.594, 10.342, 11.321], [4.034, 5.993, 12.374], [4.661, 0.323, 11.812], [7.202, 4.192, 7.562], [10.064, 4.243, 6.173], [6.615, 3.762, 11.754], [3.339, 5.67, 10.919], [5.148, 2.332, 8.914], [7.341, 6.294, 5.963], [0.371, 0.977, 8.778], [3.408, 1.118, 11.172], [2.326, 0.132, 10.442], [2.702, 7.331, 5.639], [9.688, 4.899, 7.625], [8.979, 2.593, 8.598], [5.714, 4.137, 5.546], [2.098, 6.727, 10.861], [0.228, 4.798, 11.119], [8.142, 4.87, 9.933], [9.943, 1.676, 7.647], [7.15, 8.194, 16.772], [5.21, 1.019, 7.928], [5.64, 8.704, 12.899], [9.975, 0.761, 24.646], [9.781, 4.172, 20.926], [10.043, 6.973, 20.852], [1.226, 3.154, 22.63], [2.978, 4.572, 23.112], [1.226, 1.909, 24.218], [8.232, 7.154, 24.221], [6.641, 5.242, 18.685], [6.478, 4.573, 23.111], [8.157, 2.87, 20.547], [5.306, 6.77, 19.492], [9.804, 5.424, 19.419], [8.752, 1.213, 19.566], [1.316, 8.02, 20.602], [8.272, 9.245, 18.97], [8.237, 8.403, 22.639], [6.452, 4.242, 20.835], [1.227, 5.682, 22.831], [9.978, 9.818, 23.124], [1.229, 8.403, 22.638], [10.097, 10.33, 18.795], [2.719, 5.327, 17.343], [9.982, 8.45, 24.601], [2.977, 8.452, 24.594], [8.227, 1.907, 24.216], [2.975, 3.204, 24.587], [6.766, 0.722, 17.285], [4.735, 2.981, 20.494], [9.976, 3.203, 24.592], [4.726, 0.433, 22.828], [10.054, 9.544, 20.887], [10.493, 4.552, 17.632], [2.916, 9.56, 20.958], [9.825, 7.052, 17.452], [4.562, 8.503, 20.549], [1.445, 7.022, 17.444], [4.729, 5.686, 22.823], [7.764, 5.4, 16.885], [6.475, 3.203, 24.582], [3.236, 4.326, 20.848], [2.975, 9.82, 23.121], [5.238, 7.904, 17.449], [2.982, 6.009, 24.64], [5.7, 3.148, 16.115], [8.229, 0.43, 22.832], [6.372, 1.692, 20.432], [1.0, 1.24, 18.409], [0.916, 8.755, 18.769], [2.977, 0.763, 24.643], [2.768, 7.176, 14.392], [1.225, 0.431, 22.833], [4.724, 3.16, 22.628], [6.477, 9.821, 23.12], [3.127, 7.055, 20.856], [6.479, 6.01, 24.639], [6.529, 9.323, 20.985], [8.233, 3.154, 22.63], [8.23, 5.683, 22.828], [8.426, 8.163, 20.625], [6.828, 0.176, 19.159], [4.726, 1.909, 24.212], [4.73, 7.156, 24.218], [9.978, 6.008, 24.644], [9.979, 4.569, 23.116], [7.979, 6.478, 19.561], [1.229, 7.155, 24.222], [3.052, 2.776, 16.774], [6.48, 8.452, 24.592], [3.257, 7.659, 18.129], [4.728, 8.408, 22.636], [6.475, 0.763, 24.641], [3.401, 5.703, 19.359], [5.208, 9.441, 18.798], [9.554, 9.927, 16.84], [9.902, 5.329, 14.737], [9.31, 1.251, 12.615], [3.847, 1.556, 19.301], [1.934, 4.817, 13.568], [4.14, 4.976, 14.802], [4.288, 4.318, 16.51], [3.274, 9.86, 13.702], [8.543, 2.794, 15.889], [2.745, 1.291, 17.811], [1.43, 3.539, 12.194], [8.926, 8.253, 16.336], [4.586, 8.48, 15.73], [1.172, 8.354, 15.972], [5.558, 0.524, 14.373], [2.941, 10.371, 16.634], [6.855, 1.566, 15.545], [4.809, 4.12, 18.749], [2.861, 8.905, 15.231], [5.355, 5.88, 17.1], [8.2, 0.912, 14.021], [8.201, 3.939, 18.881], [2.632, 1.946, 12.266], [9.198, 4.455, 16.283], [1.306, 6.168, 19.365], [0.244, 2.108, 13.274]]}, "structure_after_r2SCAN": {"cell_angstrom": [10.5, 10.5, 30.0], "elements": "O O O Si O O Si O O Si Si Si O O Si Si O Si O Si O Si Si Si O O Si O Si O O O Si Si O O Si O O Si O O Si O O O O O O O O O O Si O Si Si O O Si O O O O O O O O Si O O O O O O O Hf Hf Hf Hf Hf Hf O Hf O Hf O O O O Hf O Hf O O O Hf O O Hf O O O O O O Hf Hf O O O O Hf Hf O O O O O O O O O O Hf O O O O O Hf Hf Hf Hf O Hf O Hf O O O O O Hf O O O Ta O O O Ta O O Ta Zr Ta O O O O Zr O Ta O O O O Ta O O", "tags": "100100001000001110111101111100100010100001000010111100110001100001110101211222212111111212221122221122111111212121212111212221212211222212121221111111111111111111111111111", "positions_angstrom": [[8.393, 5.498, 12.685], [1.394, 6.51, 7.611], [8.62, 4.161, 5.354], [0.589, 6.335, 11.071], [8.257, 10.079, 8.893], [5.277, 7.773, 5.825], [3.845, 8.242, 6.393], [9.301, 0.424, 6.792], [5.08, 8.28, 10.367], [4.896, 7.31, 9.104], [1.675, 0.043, 8.979], [8.517, 4.153, 8.482], [9.757, 8.275, 7.525], [2.667, 0.768, 7.942], [8.2, 9.957, 10.488], [3.43, 5.197, 13.521], [2.544, 3.999, 10.46], [6.628, 7.547, 6.679], [4.336, 5.87, 9.565], [4.912, 9.938, 13.238], [4.199, 2.012, 10.126], [7.473, 5.081, 11.42], [4.367, 3.67, 6.396], [6.207, 7.922, 11.48], [9.134, 7.297, 14.671], [7.334, 0.711, 11.192], [7.346, 2.371, 10.939], [10.58, 6.924, 12.539], [2.022, 5.938, 6.228], [6.277, 7.185, 8.246], [7.606, 8.583, 11.018], [3.202, 4.806, 6.262], [3.911, 0.792, 6.932], [8.727, 9.536, 7.443], [6.635, 2.522, 9.516], [3.847, 7.892, 7.997], [9.576, 6.162, 13.563], [3.892, 2.138, 5.974], [4.679, 3.568, 7.986], [0.535, 7.675, 8.331], [0.061, 2.708, 6.522], [8.916, 2.512, 11.441], [7.195, 4.681, 6.024], [7.486, 8.92, 6.611], [1.434, 8.998, 8.575], [0.747, 5.16, 5.512], [6.454, 6.334, 11.373], [3.81, 9.864, 6.151], [10.488, 7.135, 9.776], [9.661, 10.142, 11.216], [4.17, 5.207, 12.098], [4.664, 0.191, 11.844], [7.202, 4.192, 7.562], [10.064, 4.243, 6.173], [6.739, 3.64, 11.785], [3.313, 5.366, 10.709], [5.148, 2.332, 8.914], [7.341, 6.294, 5.963], [0.371, 0.977, 8.778], [3.47, 1.073, 11.203], [2.32, 0.167, 10.454], [2.702, 7.331, 5.639], [9.688, 4.899, 7.625], [8.979, 2.593, 8.598], [5.714, 4.137, 5.546], [2.203, 6.543, 10.967], [0.155, 4.792, 11.153], [8.164, 4.826, 9.94], [9.943, 1.676, 7.647], [7.313, 7.549, 16.866], [5.21, 1.019, 7.928], [5.733, 8.553, 12.886], [10.306, -0.196, 24.586], [10.094, 3.276, 20.846], [10.344, 6.1, 20.784], [1.557, 2.198, 22.571], [3.309, 3.615, 23.052], [1.556, 0.952, 24.158], [8.562, 6.197, 24.162], [6.917, 4.448, 18.558], [6.809, 3.616, 23.051], [8.439, 2.034, 20.468], [5.615, 5.922, 19.429], [10.094, 4.567, 19.373], [9.061, 0.358, 19.558], [1.647, 7.122, 20.553], [8.677, 8.394, 18.843], [8.568, 7.446, 22.579], [6.76, 3.349, 20.815], [1.558, 4.725, 22.771], [10.309, 8.861, 23.064], [1.56, 7.447, 22.578], [10.494, 9.584, 18.841], [3.009, 4.597, 17.274], [10.312, 7.493, 24.541], [3.308, 7.495, 24.534], [8.558, 0.95, 24.156], [3.306, 2.247, 24.527], [7.111, 0.047, 17.227], [5.056, 2.132, 20.408], [10.307, 2.246, 24.532], [5.057, -0.523, 22.768], [10.378, 8.669, 20.853], [10.769, 3.897, 17.472], [3.232, 8.655, 20.912], [10.103, 6.348, 17.385], [4.886, 7.617, 20.488], [1.716, 6.28, 17.43], [5.06, 4.729, 22.763], [8.03, 4.771, 16.83], [6.806, 2.246, 24.522], [3.54, 3.434, 20.802], [3.306, 8.863, 23.061], [5.414, 7.155, 17.388], [3.313, 5.052, 24.58], [6.049, 2.611, 16.124], [8.56, -0.527, 22.772], [6.67, 0.819, 20.302], [1.31, 0.559, 18.459], [1.231, 7.935, 18.739], [3.308, -0.193, 24.583], [3.305, 6.712, 14.023], [1.556, -0.525, 22.774], [5.055, 2.203, 22.568], [6.807, 8.864, 23.06], [3.45, 6.156, 20.841], [6.81, 5.053, 24.579], [6.887, 8.411, 20.909], [8.564, 2.197, 22.57], [8.56, 4.726, 22.768], [8.742, 7.309, 20.542], [7.161, -0.674, 19.04], [5.056, 0.952, 24.152], [5.061, 6.199, 24.158], [10.308, 5.051, 24.584], [10.309, 3.612, 23.056], [8.273, 5.63, 19.508], [1.56, 6.198, 24.163], [3.356, 2.058, 16.64], [6.811, 7.495, 24.532], [3.532, 6.856, 18.221], [5.059, 7.451, 22.576], [6.805, -0.194, 24.581], [3.692, 4.841, 19.33], [5.502, 8.65, 18.781], [9.957, 9.307, 16.874], [10.042, 4.92, 14.553], [9.387, 1.0, 12.53], [4.15, 0.759, 19.182], [1.979, 4.528, 13.405], [4.247, 4.296, 14.622], [4.499, 3.647, 16.335], [3.387, 9.55, 13.753], [8.831, 2.304, 15.693], [3.007, 0.596, 17.726], [1.341, 3.352, 11.99], [9.116, 7.683, 16.529], [4.844, 7.908, 15.711], [1.604, 7.461, 15.856], [5.663, 0.267, 14.386], [3.102, 9.621, 16.634], [7.145, 1.026, 15.532], [5.109, 3.332, 18.693], [3.151, 8.268, 15.094], [5.579, 5.159, 16.985], [8.358, 0.426, 13.929], [8.477, 3.129, 18.803], [2.793, 1.989, 12.292], [9.484, 3.951, 16.112], [1.604, 5.302, 19.328], [0.363, 1.817, 13.134]]}, "run_times": ["melt and quench of 2 cells with the learned potential PET-MAD, 64 runs (171 atoms): 2,105 to 7,622 s each on 4 vCPUs (AMD EPYC, Intel Xeon).", "r²SCAN relaxation, 127 runs (171 atoms): 131 to 678 s each on 16 vCPUs (AMD EPYC, Intel Xeon).", "HSE06 single point, 4 runs (171 atoms): 549 to 724 s each on 16 vCPUs (AMD EPYC)."]}